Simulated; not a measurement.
{"formula": "Sr2CrN3", "space_group": "P-1", "property": "vacancy", "of": {"defect": "N vacancy", "site": ["N", "2i", 0.3089, 0.9163, 0.4923], "charge": 0}, "method": {"name": "r²SCAN supercell, relaxed in a fixed cell", "program": "dft", "known_error": "In 25 pure metals the vacancy's energy was 0.3 eV from the measured one on average and up to 1.1 eV off, and five vacancies other than O's in compounds with a gap were 0.2 to 1.1 eV too low; no alloy or metallic compound was checked, and of magnetic compounds only two oxides, whose O vacancies were 0.3 and 0.9 eV too high."}, "notes": ["It is in a supercell of 72 atoms that repeats every 10.3 Å.", "In the compound the chemical potential of N is at most its element's, and wherever it is lower, the vacancy costs less by as much.", "Only the neutral defect was calculated, though in a crystal with a gap a charged one may cost less.", "An element's sites are numbered in the order in which the structure lists them."], "values": {"formation_energy_with_its_atom_put_in_its_element_eV": 2.77, "the_same_with_no_atom_moved_eV": 3.2, "element_as": "N₂ molecules", "change_of_net_moment_muB": 1.0}, "structure": {"cell": {"a": 5.716, "b": 5.952, "c": 6.644, "alpha": 72.94, "beta": 67.99, "gamma": 64.38}, "sites": [["Sr", "2i", 0.0839, 0.1851, 0.1699], ["Sr", "2i", 0.3416, 0.557, 0.3032], ["Cr", "2i", 0.3617, 0.0575, 0.6819], ["N", "2i", 0.1327, 0.3542, 0.7372], ["N", "2i", 0.3089, 0.9163, 0.4923], ["N", "2i", 0.4003, 0.8377, 0.909]], "relaxed_in": "r²SCAN", "starting_structure": "a measured one from the Crystallography Open Database"}, "ground_state": {"method": "r²SCAN", "program": "dft", "energy_above_hull_meV_per_atom": 0, "magnetic_order": "none"}, "notes_on_the_results": {"notes": ["Of the sites that DFT relaxed, the cheapest is N2.", "Relaxing moves the nearest atoms: 2 Cr by 0.07 Å outwards on average.", "The crystal's gap in r²SCAN is 0.93 eV, and the vacancy leaves 2.0 electrons in it, about 0.3 eV above the valence band.", "A learned potential (PET-OMat) gave DFT its first guesses, and found no other low minimum by pushing the atoms around this vacancy. Also relaxed: N3, 0.13 eV higher (its largest move is Cr's 0.15 Å and its highest filled level lies about 0.4 eV above the valence band); N1, 0.26 eV higher (its largest move is N's 0.18 Å and its highest filled level lies about 0.3 eV above the valence band).", "The remaining notes are on the crystal's structure and ground state.", "At its size, the gap in r²SCAN is typically 20 to 40% too narrow, by our tests, and can be under half the real one."]}, "run_times": {"this_property": ["The learned potential PET-OMat, relaxations of a supercell with a vacancy (71 atoms, 3 defect positions): 55 s on 16 vCPUs (AMD EPYC).", "r²SCAN relaxation in a fixed cell, 7 runs (12 k-points): from 45 s (71 atoms, 6 steps) to 3.0 min (71 atoms, spin-polarised, 8 steps) on 16 vCPUs (AMD EPYC), summing to 10 min.", "r²SCAN single point, 13 runs: from 17 s (12 atoms, 288 k-points) to 4.7 min (71 atoms, 48 k-points, spin-polarised) on 16 vCPUs (AMD EPYC), summing to 23 min.", "r²SCAN single point (12 atoms, 72 k-points): 15 s on 4 vCPUs (AMD EPYC).", "Together these used 9.0 vCPU-hours.", "Its runs, timed or not, include those on the perfect crystal, but not any shared ones behind its element's energy."]}}